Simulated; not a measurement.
{"material": "amorphous Zn₀.₇Zr₀.₃O₁.₃ on GaN", "family": "amorphous insulators on GaN and silicon carbide", "design": {"channel": "GaN", "host": "Zn", "guest": "Zr", "share": 0.3, "nitrogen": 0}, "what": "one periodic stack of amorphous Zn₀.₇Zr₀.₃O₁.₃ and GaN(0001), with two interfaces", "formula": "Ga120Zn39Zr17H18N120O82", "method": "Quenched from the melt with the learned potential PET-MAD, and partly relaxed in r²SCAN with the channel's inner planes held. The barriers use this stack's line-up, HSE06 edges for the channel, and dielectric-dependent PBE0 edges for the vibrating glass. The channel is two mirrored halves, whose backs are capped with hydrogen and face each other across a gap.", "check_against_measurements": {"summary": "Barriers for holes were compared with 18 photoemission values from three groups, mostly of simple oxides on GaN. A change of insulator within one group's values was 0.63 eV off, against 1.03 eV for predicting no change, but among the metal oxides alone it was hardly better than predicting no change. Barriers for electrons failed the same check (1.6 eV off, no better than no change), and oxynitrides, the interface's own dipole and the other properties are unchecked.", "properties": {"barrier for holes": {"bar": "missed, with an error in a change of 0.63 eV, where 0.5 was allowed and predicting no change gives 1.03", "least_change_taken_as_resolved": "0.65 eV"}}, "failed": {"barrier for electrons": "an error in a change of 1.63 eV, against a bar of 0.50 and 1.60 for predicting no change"}}, "known_limit": "Against 12 measured cases on GaN and SiC, ten of this method's conduction edges were within about 0.8 eV, as often high as low. MgO's was about 3 eV too low, and that of an oxide of Al and Ti 1.5 eV too high. So a change in the barrier for electrons between insulators was no better than predicting none.", "caveats": ["By our own rule, a cell is partly crystallised if its cations' strongest Bragg peak is over half a perfect crystal's. Glassy ones have 0.15 to 0.4 of it, and some lie between.", "The hybrid's gaps of these glasses can miss those of real films by about 2 eV either way. Silica's is 9.9 eV against a measured 8.9 (Afanas'ev and Stesmans, 2000), and MgO's barriers on GaN are 2.3 eV for holes and 0.1 for electrons, against a measured 1.2 and 2.8 (Supardan and colleagues, 2019)."], "against_photoemission": "This very pair wasn't compared. In the check's ZnO on GaN, the barrier for holes is 0.71 eV below one group's measured value. This design may miss by another amount.", "quench_ps": 13.8, "partly_crystallised": false, "strongest_bragg_peak_of_the_cations": 0.294, "barriers_ev": {"electrons": 0.439, "holes": 0.61}, "r2scan_gap_at_one_k_point_ev": 2.197, "largest_force_left_ev_angstrom": 0.087, "structure_from_learned_potential": {"lattice_angstrom": [[9.567, 5.524, 0.0], [-9.567, 5.524, 0.0], [0.0, 0.0, 48.614]], "sites_fractional": [["Ga", 0.9967, 0.4971, 0.5771], ["Ga", 0.163, 0.8275, 0.5764], ["Ga", 0.003, 0.9998, 0.5757], ["Ga", 0.1662, 0.3316, 0.5785], ["Ga", 0.3306, 0.6636, 0.575], ["Ga", 0.3295, 0.1638, 0.5769], ["Ga", 0.4971, 0.4982, 0.5782], ["Ga", 0.6681, 0.8339, 0.5763], ["Ga", 0.499, 0.9969, 0.5766], ["Ga", 0.6622, 0.331, 0.5758], ["Ga", 0.8295, 0.6629, 0.5773], ["Ga", 0.8311, 0.1659, 0.5757], ["N", 0.163, 0.6616, 0.5631], ["N", 0.331, 0.9965, 0.5642], ["N", 0.1664, 0.1671, 0.5632], ["N", 0.3318, 0.4965, 0.5642], ["N", 0.5006, 0.8317, 0.5633], ["N", 0.4958, 0.3327, 0.564], ["N", 0.6635, 0.6641, 0.5644], ["N", 0.8341, 0.9996, 0.5636], ["N", 0.6636, 0.1644, 0.5633], ["N", 0.8301, 0.498, 0.5635], ["N", 0.9969, 0.8292, 0.5639], ["N", 0.0002, 0.3323, 0.5643], ["Ga", 0.1658, 0.6658, 0.5234], ["Ga", 0.3331, 0.9997, 0.5239], ["Ga", 0.167, 0.1673, 0.5236], ["Ga", 0.3331, 0.4988, 0.5239], ["Ga", 0.5004, 0.8334, 0.5234], ["Ga", 0.4992, 0.3336, 0.5239], ["Ga", 0.6661, 0.6659, 0.524], ["Ga", 0.8335, 0.9999, 0.5235], ["Ga", 0.6662, 0.1664, 0.5234], ["Ga", 0.8332, 0.5, 0.5237], ["Ga", 0.9995, 0.8325, 0.5237], ["Ga", 0.0008, 0.3337, 0.524], ["N", 0.0, 0.5, 0.5106], ["N", 0.1667, 0.8333, 0.5106], ["N", 0.0, 0.0, 0.5106], ["N", 0.1667, 0.3333, 0.5106], ["N", 0.3333, 0.6667, 0.5106], ["N", 0.3333, 0.1667, 0.5106], ["N", 0.5, 0.5, 0.5106], ["N", 0.6667, 0.8333, 0.5106], ["N", 0.5, 0.0, 0.5106], ["N", 0.6667, 0.3333, 0.5106], ["N", 0.8333, 0.6667, 0.5106], ["N", 0.8333, 0.1667, 0.5106], ["Ga", 0.0, 0.5, 0.4703], ["Ga", 0.1667, 0.8333, 0.4703], ["Ga", 0.0, 0.0, 0.4703], ["Ga", 0.1667, 0.3333, 0.4703], ["Ga", 0.3333, 0.6667, 0.4703], ["Ga", 0.3333, 0.1667, 0.4703], ["Ga", 0.5, 0.5, 0.4703], ["Ga", 0.6667, 0.8333, 0.4703], ["Ga", 0.5, 0.0, 0.4703], ["Ga", 0.6667, 0.3333, 0.4703], ["Ga", 0.8333, 0.6667, 0.4703], ["Ga", 0.8333, 0.1667, 0.4703], ["N", 0.1667, 0.6667, 0.4571], ["N", 0.3333, 1.0, 0.4571], ["N", 0.1667, 0.1667, 0.4571], ["N", 0.3333, 0.5, 0.4571], ["N", 0.5, 0.8333, 0.4571], ["N", 0.5, 0.3333, 0.4571], ["N", 0.6667, 0.6667, 0.4571], ["N", 0.8333, 1.0, 0.4571], ["N", 0.6667, 0.1667, 0.4571], ["N", 0.8333, 0.5, 0.4571], ["N", 0.0, 0.8333, 0.4571], ["N", 1.0, 0.3333, 0.4571], ["Ga", 0.1667, 0.6667, 0.4169], ["Ga", 0.3333, 1.0, 0.4169], ["Ga", 0.1667, 0.1667, 0.4169], ["Ga", 0.3333, 0.5, 0.4169], ["Ga", 0.5, 0.8333, 0.4169], ["Ga", 0.5, 0.3333, 0.4169], ["Ga", 0.6667, 0.6667, 0.4169], ["Ga", 0.8333, 1.0, 0.4169], ["Ga", 0.6667, 0.1667, 0.4169], ["Ga", 0.8333, 0.5, 0.4169], ["Ga", 0.0, 0.8333, 0.4169], ["Ga", 1.0, 0.3333, 0.4169], ["N", 0.0, 0.5, 0.4037], ["N", 0.1667, 0.8333, 0.4037], ["N", 0.0, 0.0, 0.4037], ["N", 0.1667, 0.3333, 0.4037], ["N", 0.3333, 0.6667, 0.4037], ["N", 0.3333, 0.1667, 0.4037], ["N", 0.5, 0.5, 0.4037], ["N", 0.6667, 0.8333, 0.4037], ["N", 0.5, 0.0, 0.4037], ["N", 0.6667, 0.3333, 0.4037], ["N", 0.8333, 0.6667, 0.4037], ["N", 0.8333, 0.1667, 0.4037], ["Ga", 0.0, 0.5, 0.3635], ["Ga", 0.1667, 0.8333, 0.3635], ["Ga", 0.0, 0.0, 0.3635], ["Ga", 0.1667, 0.3333, 0.3635], ["Ga", 0.3333, 0.6667, 0.3635], ["Ga", 0.3333, 0.1667, 0.3635], ["Ga", 0.5, 0.5, 0.3635], ["Ga", 0.6667, 0.8333, 0.3635], ["Ga", 0.5, 0.0, 0.3635], ["Ga", 0.6667, 0.3333, 0.3635], ["Ga", 0.8333, 0.6667, 0.3635], ["Ga", 0.8333, 0.1667, 0.3635], ["N", 0.1667, 0.6667, 0.3503], ["N", 0.3333, 1.0, 0.3503], ["N", 0.1667, 0.1667, 0.3503], ["N", 0.3333, 0.5, 0.3503], ["N", 0.5, 0.8333, 0.3503], ["N", 0.5, 0.3333, 0.3503], ["N", 0.6667, 0.6667, 0.3503], ["N", 0.8333, 1.0, 0.3503], ["N", 0.6667, 0.1667, 0.3503], ["N", 0.8333, 0.5, 0.3503], ["N", 0.0, 0.8333, 0.3503], ["N", 1.0, 0.3333, 0.3503], ["H", 0.3333, 1.0, 0.3293], ["H", 0.1667, 0.1667, 0.3293], ["H", 0.3333, 0.5, 0.3293], ["H", 0.5, 0.8333, 0.3293], ["H", 0.6667, 0.6667, 0.3293], ["H", 0.6667, 0.1667, 0.3293], ["H", 0.8333, 0.5, 0.3293], ["H", 0.0, 0.8333, 0.3293], ["H", 1.0, 0.3333, 0.3293], ["Ga", 0.0041, 0.5037, 0.0003], ["Ga", 0.1674, 0.8361, 0.0004], ["Ga", 0.9954, 0.0006, 1.0], ["Ga", 0.1668, 0.3351, 0.0012], ["Ga", 0.3305, 0.6681, 0.0006], ["Ga", 0.3326, 0.1652, 0.9978], ["Ga", 0.4973, 0.5008, 0.9996], ["Ga", 0.661, 0.833, 0.0004], ["Ga", 0.5003, 0.0066, 0.0001], ["Ga", 0.6732, 0.3377, 0.9983], ["Ga", 0.8288, 0.6663, 0.9995], ["Ga", 0.8323, 0.1698, 0.0012], ["N", 0.1664, 0.67, 0.0138], ["N", 0.332, 0.0018, 0.0135], ["N", 0.166, 0.1657, 0.0123], ["N", 0.3325, 0.5024, 0.0138], ["N", 0.4968, 0.8363, 0.0132], ["N", 0.5014, 0.3338, 0.0111], ["N", 0.6635, 0.6674, 0.0132], ["N", 0.8295, 0.9999, 0.0132], ["N", 0.6668, 0.1709, 0.0136], ["N", 0.8355, 0.5033, 0.0126], ["N", 0.9976, 0.8344, 0.0125], ["N", 0.0006, 0.3356, 0.0138], ["Ga", 0.1667, 0.6672, 0.0536], ["Ga", 0.3332, 0.0004, 0.0533], ["Ga", 0.1671, 0.1662, 0.0529], ["Ga", 0.3337, 0.5006, 0.0536], ["Ga", 0.4996, 0.8339, 0.0533], ["Ga", 0.5003, 0.3331, 0.0523], ["Ga", 0.6663, 0.6667, 0.0532], ["Ga", 0.8329, 0.9998, 0.0534], ["Ga", 0.6665, 0.1674, 0.0534], ["Ga", 0.8334, 0.5002, 0.053], ["Ga", 0.9996, 0.8333, 0.053], ["Ga", 0.0003, 0.3338, 0.0537], ["N", 0.0, 0.5, 0.0666], ["N", 0.1667, 0.8333, 0.0666], ["N", 0.0, 0.0, 0.0666], ["N", 0.1667, 0.3333, 0.0666], ["N", 0.3333, 0.6667, 0.0666], ["N", 0.3333, 0.1667, 0.0666], ["N", 0.5, 0.5, 0.0666], ["N", 0.6667, 0.8333, 0.0666], ["N", 0.5, 0.0, 0.0666], ["N", 0.6667, 0.3333, 0.0666], ["N", 0.8333, 0.6667, 0.0666], ["N", 0.8333, 0.1667, 0.0666], ["Ga", 0.0, 0.5, 0.1068], ["Ga", 0.1667, 0.8333, 0.1068], ["Ga", 0.0, 0.0, 0.1068], ["Ga", 0.1667, 0.3333, 0.1068], ["Ga", 0.3333, 0.6667, 0.1068], ["Ga", 0.3333, 0.1667, 0.1068], ["Ga", 0.5, 0.5, 0.1068], ["Ga", 0.6667, 0.8333, 0.1068], ["Ga", 0.5, 0.0, 0.1068], ["Ga", 0.6667, 0.3333, 0.1068], ["Ga", 0.8333, 0.6667, 0.1068], ["Ga", 0.8333, 0.1667, 0.1068], ["N", 0.1667, 0.6667, 0.12], ["N", 0.3333, 1.0, 0.12], ["N", 0.1667, 0.1667, 0.12], ["N", 0.3333, 0.5, 0.12], ["N", 0.5, 0.8333, 0.12], ["N", 0.5, 0.3333, 0.12], ["N", 0.6667, 0.6667, 0.12], ["N", 0.8333, 1.0, 0.12], ["N", 0.6667, 0.1667, 0.12], ["N", 0.8333, 0.5, 0.12], ["N", 0.0, 0.8333, 0.12], ["N", 1.0, 0.3333, 0.12], ["Ga", 0.1667, 0.6667, 0.1603], ["Ga", 0.3333, 1.0, 0.1603], ["Ga", 0.1667, 0.1667, 0.1603], ["Ga", 0.3333, 0.5, 0.1603], ["Ga", 0.5, 0.8333, 0.1603], ["Ga", 0.5, 0.3333, 0.1603], ["Ga", 0.6667, 0.6667, 0.1603], ["Ga", 0.8333, 1.0, 0.1603], ["Ga", 0.6667, 0.1667, 0.1603], ["Ga", 0.8333, 0.5, 0.1603], ["Ga", 0.0, 0.8333, 0.1603], ["Ga", 1.0, 0.3333, 0.1603], ["N", 0.0, 0.5, 0.1734], ["N", 0.1667, 0.8333, 0.1734], ["N", 0.0, 0.0, 0.1734], ["N", 0.1667, 0.3333, 0.1734], ["N", 0.3333, 0.6667, 0.1734], ["N", 0.3333, 0.1667, 0.1734], ["N", 0.5, 0.5, 0.1734], ["N", 0.6667, 0.8333, 0.1734], ["N", 0.5, 0.0, 0.1734], ["N", 0.6667, 0.3333, 0.1734], ["N", 0.8333, 0.6667, 0.1734], ["N", 0.8333, 0.1667, 0.1734], ["Ga", 0.0, 0.5, 0.2137], ["Ga", 0.1667, 0.8333, 0.2137], ["Ga", 0.0, 0.0, 0.2137], ["Ga", 0.1667, 0.3333, 0.2137], ["Ga", 0.3333, 0.6667, 0.2137], ["Ga", 0.3333, 0.1667, 0.2137], ["Ga", 0.5, 0.5, 0.2137], ["Ga", 0.6667, 0.8333, 0.2137], ["Ga", 0.5, 0.0, 0.2137], ["Ga", 0.6667, 0.3333, 0.2137], ["Ga", 0.8333, 0.6667, 0.2137], ["Ga", 0.8333, 0.1667, 0.2137], ["N", 0.1667, 0.6667, 0.2269], ["N", 0.3333, 1.0, 0.2269], ["N", 0.1667, 0.1667, 0.2269], ["N", 0.3333, 0.5, 0.2269], ["N", 0.5, 0.8333, 0.2269], ["N", 0.5, 0.3333, 0.2269], ["N", 0.6667, 0.6667, 0.2269], ["N", 0.8333, 1.0, 0.2269], ["N", 0.6667, 0.1667, 0.2269], ["N", 0.8333, 0.5, 0.2269], ["N", 0.0, 0.8333, 0.2269], ["N", 1.0, 0.3333, 0.2269], ["H", 0.3333, 1.0, 0.2478], ["H", 0.1667, 0.1667, 0.2478], ["H", 0.3333, 0.5, 0.2478], ["H", 0.5, 0.8333, 0.2478], ["H", 0.6667, 0.6667, 0.2478], ["H", 0.6667, 0.1667, 0.2478], ["H", 0.8333, 0.5, 0.2478], ["H", 0.0, 0.8333, 0.2478], ["H", 1.0, 0.3333, 0.2478], ["Zn", 0.4828, 0.4929, 0.888], ["O", 0.7541, 0.2602, 0.9035], ["O", 0.1865, 0.3438, 0.9634], ["O", 0.4623, 0.1533, 0.7061], ["Zr", 0.1501, 0.3873, 0.7275], ["Zn", 0.5446, 0.5403, 0.728], ["O", 0.5025, 0.02, 0.9623], ["O", 0.7416, 0.3313, 0.7168], ["Zn", 0.8112, 0.1851, 0.8207], ["O", 0.706, 0.3393, 0.9601], ["Zn", 0.542, 0.1961, 0.9438], ["O", 0.634, 0.4607, 0.8868], ["Zn", 0.561, 0.9459, 0.8421], ["O", 0.9519, 0.2721, 0.7591], ["O", 0.5008, 0.8251, 0.6576], ["O", 0.9657, 0.043, 0.8698], ["O", 0.1534, 0.6807, 0.6626], ["O", 0.9918, 0.8301, 0.6564], ["O", 0.5184, 0.7936, 0.8659], ["O", 0.8146, 0.672, 0.9616], ["Zn", 0.4858, 0.1617, 0.6342], ["Zr", 0.1326, 0.67, 0.9326], ["Zn", 0.1838, 0.4544, 0.8436], ["Zn", 0.9772, 0.827, 0.9474], ["Zr", 0.6085, 0.8918, 0.7723], ["O", 0.4984, 0.3313, 0.6614], ["O", 0.4945, 0.5052, 0.6179], ["O", 0.223, 0.5756, 0.9112], ["O", 0.8416, 0.1788, 0.9635], ["O", 0.6568, 0.0041, 0.8051], ["O", 0.4895, 0.5197, 0.9621], ["O", 0.0847, 0.8276, 0.9132], ["O", 0.6558, 0.0472, 0.7408], ["O", 0.8105, 0.4872, 0.661], ["O", 0.6469, 0.3222, 0.6135], ["Zn", 0.647, 0.4765, 0.6357], ["O", 0.5222, 0.2478, 0.8427], ["O", 0.0498, 0.302, 0.8636], ["Zn", 0.6561, 0.6748, 0.9441], ["O", 0.1763, 0.5592, 0.8144], ["Zr", 0.0241, 0.48, 0.7782], ["O", 0.1369, 0.7076, 0.7769], ["O", 0.3385, 0.6731, 0.6127], ["O", 0.7386, 0.6255, 0.7209], ["O", 0.6658, 0.1687, 0.6584], ["O", 0.1912, 0.1724, 0.6684], ["Zn", 0.6986, 0.3444, 0.7881], ["O", 0.5019, 0.9864, 0.6148], ["O", 0.1442, 0.2074, 0.7443], ["Zr", 0.4923, 0.085, 0.7441], ["Zr", 0.9814, 0.1093, 0.7721], ["Zn", 0.9777, 0.9134, 0.8949], ["O", 0.967, 0.1619, 0.8103], ["O", 0.2113, 0.4855, 0.7647], ["O", 0.9745, 0.9963, 0.9609], ["O", 0.8245, 0.165, 0.6139], ["O", 0.5668, 0.7292, 0.737], ["Zn", 0.3605, 0.0684, 0.8438], ["O", 0.7461, 0.9859, 0.9086], ["O", 0.8473, 0.5096, 0.7667], ["Zr", 0.9757, 0.642, 0.6409], ["O", 0.3903, 0.3737, 0.7952], ["Zn", 0.8035, 0.5814, 0.9043], ["O", 0.8085, 0.9204, 0.7663], ["O", 0.2318, 0.1382, 0.8511], ["O", 0.8557, 0.0238, 0.6561], ["Zr", 0.672, 0.0046, 0.6423], ["O", 0.5281, 0.2425, 0.7692], ["Zn", 0.6609, 0.8038, 0.8912], ["Zn", 0.4165, 0.3359, 0.8336], ["Zn", 0.9977, 0.1646, 0.6294], ["O", 0.4474, 0.1413, 0.9076], ["Zn", 0.8531, 0.8512, 0.6326], ["O", 0.3262, 0.9887, 0.654], ["O", 0.8588, 0.3616, 0.805], ["O", 0.6779, 0.8395, 0.6152], ["Zn", 0.4752, 0.8493, 0.9476], ["Zr", 0.2768, 0.0064, 0.9283], ["O", 0.0137, 0.0045, 0.6136], ["Zn", 0.3583, 0.2561, 0.6932], ["Zr", 0.8509, 0.1553, 0.885], ["O", 0.9414, 0.5392, 0.9153], ["O", 0.1663, 0.3211, 0.6165], ["O", 0.3382, 0.4252, 0.8564], ["O", 0.4596, 0.7179, 0.7949], ["Zr", 0.1764, 0.2367, 0.8818], ["O", 0.9861, 0.2604, 0.7024], ["O", 0.9689, 0.4919, 0.6147], ["Zr", 0.8585, 0.5328, 0.7274], ["Zn", 0.3565, 0.9726, 0.6905], ["Zn", 0.4217, 0.7276, 0.7171], ["O", 0.0383, 0.7315, 0.7162], ["O", 0.7148, 0.1222, 0.8549], ["Zn", 0.1651, 0.0162, 0.6405], ["Zn", 0.5007, 0.6772, 0.6295], ["Zn", 0.8086, 0.3258, 0.6322], ["O", 0.2763, 0.5533, 0.7032], ["O", 0.155, 0.7973, 0.6139], ["Zn", 0.3566, 0.5215, 0.7903], ["O", 0.0351, 0.504, 0.7315], ["Zn", 0.5998, 0.2712, 0.8814], ["Zn", 0.0599, 0.0909, 0.8317], ["O", 0.3199, 0.669, 0.9621], ["O", 0.9932, 0.2552, 0.9176], ["Zr", 0.3182, 0.8081, 0.6379], ["O", 0.3558, 0.9046, 0.8321], ["Zr", 0.8749, 0.344, 0.9372], ["O", 0.8197, 0.6602, 0.6159], ["O", 0.643, 0.8356, 0.9617], ["Zn", 0.8008, 0.0044, 0.9466], ["O", 0.5066, 0.6494, 0.914], ["O", 0.3314, 0.838, 0.7164], ["O", 0.3826, 0.3688, 0.7272], ["O", 0.147, 0.087, 0.9126], ["O", 0.9333, 0.9557, 0.7121], ["Zn", 0.7748, 0.8181, 0.7308], ["Zn", 0.1569, 0.6445, 0.7016], ["Zn", 0.3811, 0.7359, 0.8932], ["O", 0.3253, 0.1608, 0.6148], ["Zn", 0.0018, 0.1097, 0.6868], ["Zn", 0.6391, 0.2984, 0.683], ["O", 0.335, 0.8476, 0.9189], ["Zn", 0.3229, 0.3165, 0.6358], ["Zr", 0.3254, 0.5034, 0.939], ["O", 0.0243, 0.509, 0.9623], ["O", 0.799, 0.7568, 0.9061], ["Zr", 0.3058, 0.7688, 0.8013], ["Zn", 0.8248, 0.2136, 0.7255], ["Zr", 0.3062, 0.2147, 0.7658], ["Zn", 0.181, 0.8317, 0.7458], ["O", 0.1577, 0.8337, 0.9621], ["O", 0.3362, 0.1463, 0.9601], ["O", 0.3117, 0.3644, 0.9102], ["O", 0.1442, 0.0936, 0.7907], ["O", 0.2834, 0.0332, 0.749], ["Zn", 0.9868, 0.8412, 0.695], ["O", 0.4239, 0.9084, 0.77], ["Zn", 0.0901, 0.1782, 0.9418]]}, "structure_after_r2scan": {"lattice_angstrom": [[9.567, 5.524, 0.0], [-9.567, 5.524, 0.0], [0.0, 0.0, 48.614]], "sites_fractional": [["Ga", 0.9971, 0.4968, 0.5773], ["Ga", 0.1642, 0.8273, 0.5769], ["Ga", 0.004, 0.9995, 0.5763], ["Ga", 0.1667, 0.3313, 0.5788], ["Ga", 0.3315, 0.6638, 0.5758], ["Ga", 0.3305, 0.1634, 0.5774], ["Ga", 0.4975, 0.4981, 0.5784], ["Ga", 0.6687, 0.8336, 0.5771], ["Ga", 0.5, 0.9959, 0.5776], ["Ga", 0.6626, 0.3302, 0.5762], ["Ga", 0.83, 0.6625, 0.5779], ["Ga", 0.8314, 0.1653, 0.5763], ["N", 0.1641, 0.6616, 0.5635], ["N", 0.3324, 0.996, 0.5647], ["N", 0.1674, 0.1667, 0.5635], ["N", 0.3321, 0.4969, 0.5645], ["N", 0.5014, 0.8314, 0.5638], ["N", 0.4965, 0.3326, 0.5642], ["N", 0.6645, 0.6644, 0.5647], ["N", 0.8347, 0.9991, 0.5641], ["N", 0.6639, 0.1634, 0.5637], ["N", 0.8305, 0.4977, 0.5638], ["N", 0.998, 0.8287, 0.5643], ["N", 0.0002, 0.3317, 0.5645], ["Ga", 0.1661, 0.6658, 0.5236], ["Ga", 0.3334, 0.9997, 0.5242], ["Ga", 0.1671, 0.1673, 0.5238], ["Ga", 0.3331, 0.499, 0.5241], ["Ga", 0.5005, 0.8335, 0.5237], ["Ga", 0.4992, 0.3335, 0.524], ["Ga", 0.6663, 0.6661, 0.5242], ["Ga", 0.8335, 0.9999, 0.5238], ["Ga", 0.6661, 0.1661, 0.5237], ["Ga", 0.8332, 0.5001, 0.5239], ["Ga", 0.9996, 0.8324, 0.5239], ["Ga", 0.0008, 0.3335, 0.5241], ["N", 0.0, 0.5, 0.5106], ["N", 0.1667, 0.8333, 0.5106], ["N", 0.0, 0.0, 0.5106], ["N", 0.1667, 0.3333, 0.5106], ["N", 0.3333, 0.6667, 0.5106], ["N", 0.3333, 0.1667, 0.5106], ["N", 0.5, 0.5, 0.5106], ["N", 0.6667, 0.8333, 0.5106], ["N", 0.5, 0.0, 0.5106], ["N", 0.6667, 0.3333, 0.5106], ["N", 0.8333, 0.6667, 0.5106], ["N", 0.8333, 0.1667, 0.5106], ["Ga", 0.0, 0.5, 0.4703], ["Ga", 0.1667, 0.8333, 0.4703], ["Ga", 0.0, 0.0, 0.4703], ["Ga", 0.1667, 0.3333, 0.4703], ["Ga", 0.3333, 0.6667, 0.4703], ["Ga", 0.3333, 0.1667, 0.4703], ["Ga", 0.5, 0.5, 0.4703], ["Ga", 0.6667, 0.8333, 0.4703], ["Ga", 0.5, 0.0, 0.4703], ["Ga", 0.6667, 0.3333, 0.4703], ["Ga", 0.8333, 0.6667, 0.4703], ["Ga", 0.8333, 0.1667, 0.4703], ["N", 0.1667, 0.6667, 0.4571], ["N", 0.3333, 1.0, 0.4571], ["N", 0.1667, 0.1667, 0.4571], ["N", 0.3333, 0.5, 0.4571], ["N", 0.5, 0.8333, 0.4571], ["N", 0.5, 0.3333, 0.4571], ["N", 0.6667, 0.6667, 0.4571], ["N", 0.8333, 1.0, 0.4571], ["N", 0.6667, 0.1667, 0.4571], ["N", 0.8333, 0.5, 0.4571], ["N", 0.0, 0.8333, 0.4571], ["N", 1.0, 0.3333, 0.4571], ["Ga", 0.1667, 0.6667, 0.4169], ["Ga", 0.3333, 1.0, 0.4169], ["Ga", 0.1667, 0.1667, 0.4169], ["Ga", 0.3333, 0.5, 0.4169], ["Ga", 0.5, 0.8333, 0.4169], ["Ga", 0.5, 0.3333, 0.4169], ["Ga", 0.6667, 0.6667, 0.4169], ["Ga", 0.8333, 1.0, 0.4169], ["Ga", 0.6667, 0.1667, 0.4169], ["Ga", 0.8333, 0.5, 0.4169], ["Ga", 0.0, 0.8333, 0.4169], ["Ga", 1.0, 0.3333, 0.4169], ["N", 0.0, 0.5, 0.4037], ["N", 0.1667, 0.8333, 0.4037], ["N", 0.0, 0.0, 0.4037], ["N", 0.1667, 0.3333, 0.4037], ["N", 0.3333, 0.6667, 0.4037], ["N", 0.3333, 0.1667, 0.4037], ["N", 0.5, 0.5, 0.4037], ["N", 0.6667, 0.8333, 0.4037], ["N", 0.5, 0.0, 0.4037], ["N", 0.6667, 0.3333, 0.4037], ["N", 0.8333, 0.6667, 0.4037], ["N", 0.8333, 0.1667, 0.4037], ["Ga", 0.0, 0.5, 0.3635], ["Ga", 0.1667, 0.8333, 0.3635], ["Ga", 0.0, 0.0, 0.3635], ["Ga", 0.1667, 0.3333, 0.3635], ["Ga", 0.3333, 0.6667, 0.3635], ["Ga", 0.3333, 0.1667, 0.3635], ["Ga", 0.5, 0.5, 0.3635], ["Ga", 0.6667, 0.8333, 0.3635], ["Ga", 0.5, 0.0, 0.3635], ["Ga", 0.6667, 0.3333, 0.3635], ["Ga", 0.8333, 0.6667, 0.3635], ["Ga", 0.8333, 0.1667, 0.3635], ["N", 0.1667, 0.6667, 0.3503], ["N", 0.3333, 1.0, 0.3503], ["N", 0.1667, 0.1667, 0.3503], ["N", 0.3333, 0.5, 0.3503], ["N", 0.5, 0.8333, 0.3503], ["N", 0.5, 0.3333, 0.3503], ["N", 0.6667, 0.6667, 0.3503], ["N", 0.8333, 1.0, 0.3503], ["N", 0.6667, 0.1667, 0.3503], ["N", 0.8333, 0.5, 0.3503], ["N", 0.0, 0.8333, 0.3503], ["N", 1.0, 0.3333, 0.3503], ["H", 0.3333, 1.0, 0.3293], ["H", 0.1667, 0.1667, 0.3293], ["H", 0.3333, 0.5, 0.3293], ["H", 0.5, 0.8333, 0.3293], ["H", 0.6667, 0.6667, 0.3293], ["H", 0.6667, 0.1667, 0.3293], ["H", 0.8333, 0.5, 0.3293], ["H", 0.0, 0.8333, 0.3293], ["H", 1.0, 0.3333, 0.3293], ["Ga", 0.0064, 0.5042, 0.0001], ["Ga", 0.1703, 0.8362, 0.0005], ["Ga", 0.9994, 0.0019, 0.9997], ["Ga", 0.1694, 0.3358, 0.0009], ["Ga", 0.3326, 0.6679, 0.0004], ["Ga", 0.3352, 0.1667, 0.9979], ["Ga", 0.5001, 0.502, 0.0001], ["Ga", 0.6642, 0.8353, 0.0002], ["Ga", 0.5003, 0.0077, 0.9997], ["Ga", 0.6763, 0.3391, 0.9986], ["Ga", 0.8323, 0.6688, 0.9995], ["Ga", 0.8331, 0.1693, 0.0012], ["N", 0.1689, 0.67, 0.0138], ["N", 0.3334, 0.003, 0.0136], ["N", 0.1688, 0.1671, 0.0124], ["N", 0.3346, 0.503, 0.0139], ["N", 0.4989, 0.8377, 0.0127], ["N", 0.5041, 0.3349, 0.0114], ["N", 0.6667, 0.6696, 0.0132], ["N", 0.833, 0.0008, 0.0131], ["N", 0.6675, 0.1707, 0.0136], ["N", 0.8386, 0.5052, 0.0126], ["N", 0.0011, 0.8357, 0.0125], ["N", 0.0025, 0.3357, 0.0135], ["Ga", 0.167, 0.6672, 0.0536], ["Ga", 0.3335, 0.0006, 0.0533], ["Ga", 0.1674, 0.1664, 0.0529], ["Ga", 0.3337, 0.5006, 0.0536], ["Ga", 0.4997, 0.8342, 0.0531], ["Ga", 0.5006, 0.333, 0.0524], ["Ga", 0.6668, 0.6671, 0.0532], ["Ga", 0.8333, 0.9999, 0.0533], ["Ga", 0.6663, 0.1672, 0.0534], ["Ga", 0.8338, 0.5006, 0.0529], ["Ga", 0.0001, 0.8336, 0.0529], ["Ga", 0.0006, 0.3339, 0.0535], ["N", 0.0, 0.5, 0.0666], ["N", 0.1667, 0.8333, 0.0666], ["N", 0.0, 0.0, 0.0666], ["N", 0.1667, 0.3333, 0.0666], ["N", 0.3333, 0.6667, 0.0666], ["N", 0.3333, 0.1667, 0.0666], ["N", 0.5, 0.5, 0.0666], ["N", 0.6667, 0.8333, 0.0666], ["N", 0.5, 0.0, 0.0666], ["N", 0.6667, 0.3333, 0.0666], ["N", 0.8333, 0.6667, 0.0666], ["N", 0.8333, 0.1667, 0.0666], ["Ga", 0.0, 0.5, 0.1068], ["Ga", 0.1667, 0.8333, 0.1068], ["Ga", 0.0, 0.0, 0.1068], ["Ga", 0.1667, 0.3333, 0.1068], ["Ga", 0.3333, 0.6667, 0.1068], ["Ga", 0.3333, 0.1667, 0.1068], ["Ga", 0.5, 0.5, 0.1068], ["Ga", 0.6667, 0.8333, 0.1068], ["Ga", 0.5, 0.0, 0.1068], ["Ga", 0.6667, 0.3333, 0.1068], ["Ga", 0.8333, 0.6667, 0.1068], ["Ga", 0.8333, 0.1667, 0.1068], ["N", 0.1667, 0.6667, 0.12], ["N", 0.3333, 1.0, 0.12], ["N", 0.1667, 0.1667, 0.12], ["N", 0.3333, 0.5, 0.12], ["N", 0.5, 0.8333, 0.12], ["N", 0.5, 0.3333, 0.12], ["N", 0.6667, 0.6667, 0.12], ["N", 0.8333, 1.0, 0.12], ["N", 0.6667, 0.1667, 0.12], ["N", 0.8333, 0.5, 0.12], ["N", 0.0, 0.8333, 0.12], ["N", 1.0, 0.3333, 0.12], ["Ga", 0.1667, 0.6667, 0.1603], ["Ga", 0.3333, 1.0, 0.1603], ["Ga", 0.1667, 0.1667, 0.1603], ["Ga", 0.3333, 0.5, 0.1603], ["Ga", 0.5, 0.8333, 0.1603], ["Ga", 0.5, 0.3333, 0.1603], ["Ga", 0.6667, 0.6667, 0.1603], ["Ga", 0.8333, 1.0, 0.1603], ["Ga", 0.6667, 0.1667, 0.1603], ["Ga", 0.8333, 0.5, 0.1603], ["Ga", 0.0, 0.8333, 0.1603], ["Ga", 1.0, 0.3333, 0.1603], ["N", 0.0, 0.5, 0.1734], ["N", 0.1667, 0.8333, 0.1734], ["N", 0.0, 0.0, 0.1734], ["N", 0.1667, 0.3333, 0.1734], ["N", 0.3333, 0.6667, 0.1734], ["N", 0.3333, 0.1667, 0.1734], ["N", 0.5, 0.5, 0.1734], ["N", 0.6667, 0.8333, 0.1734], ["N", 0.5, 0.0, 0.1734], ["N", 0.6667, 0.3333, 0.1734], ["N", 0.8333, 0.6667, 0.1734], ["N", 0.8333, 0.1667, 0.1734], ["Ga", 0.0, 0.5, 0.2137], ["Ga", 0.1667, 0.8333, 0.2137], ["Ga", 0.0, 0.0, 0.2137], ["Ga", 0.1667, 0.3333, 0.2137], ["Ga", 0.3333, 0.6667, 0.2137], ["Ga", 0.3333, 0.1667, 0.2137], ["Ga", 0.5, 0.5, 0.2137], ["Ga", 0.6667, 0.8333, 0.2137], ["Ga", 0.5, 0.0, 0.2137], ["Ga", 0.6667, 0.3333, 0.2137], ["Ga", 0.8333, 0.6667, 0.2137], ["Ga", 0.8333, 0.1667, 0.2137], ["N", 0.1667, 0.6667, 0.2269], ["N", 0.3333, 1.0, 0.2269], ["N", 0.1667, 0.1667, 0.2269], ["N", 0.3333, 0.5, 0.2269], ["N", 0.5, 0.8333, 0.2269], ["N", 0.5, 0.3333, 0.2269], ["N", 0.6667, 0.6667, 0.2269], ["N", 0.8333, 1.0, 0.2269], ["N", 0.6667, 0.1667, 0.2269], ["N", 0.8333, 0.5, 0.2269], ["N", 0.0, 0.8333, 0.2269], ["N", 1.0, 0.3333, 0.2269], ["H", 0.3333, 1.0, 0.2478], ["H", 0.1667, 0.1667, 0.2478], ["H", 0.3333, 0.5, 0.2478], ["H", 0.5, 0.8333, 0.2478], ["H", 0.6667, 0.6667, 0.2478], ["H", 0.6667, 0.1667, 0.2478], ["H", 0.8333, 0.5, 0.2478], ["H", 0.0, 0.8333, 0.2478], ["H", 1.0, 0.3333, 0.2478], ["Zn", 0.5019, 0.4952, 0.8885], ["O", 0.7731, 0.2583, 0.902], ["O", 0.1967, 0.3448, 0.9634], ["O", 0.4731, 0.1645, 0.7066], ["Zr", 0.1666, 0.3927, 0.7271], ["Zn", 0.5436, 0.5493, 0.7275], ["O", 0.4927, 0.0188, 0.9617], ["O", 0.7436, 0.3302, 0.7194], ["Zn", 0.8304, 0.1759, 0.8194], ["O", 0.7137, 0.3432, 0.9605], ["Zn", 0.5467, 0.2099, 0.9445], ["O", 0.6472, 0.4534, 0.8865], ["Zn", 0.5879, 0.9372, 0.8405], ["O", 0.9477, 0.2636, 0.7615], ["O", 0.5016, 0.8201, 0.6614], ["O", 0.0061, 0.0485, 0.8673], ["O", 0.1538, 0.6784, 0.6634], ["O", 0.996, 0.8291, 0.6568], ["O", 0.5387, 0.7895, 0.866], ["O", 0.8233, 0.6807, 0.9616], ["Zn", 0.4884, 0.1632, 0.6357], ["Zr", 0.1452, 0.6683, 0.9323], ["Zn", 0.2086, 0.4576, 0.8451], ["Zn", 0.9887, 0.8289, 0.9464], ["Zr", 0.6169, 0.8902, 0.7688], ["O", 0.5049, 0.3354, 0.6615], ["O", 0.4946, 0.5043, 0.618], ["O", 0.2395, 0.577, 0.9108], ["O", 0.8354, 0.1731, 0.9638], ["O", 0.6767, 0.9972, 0.8036], ["O", 0.4973, 0.5216, 0.9628], ["O", 0.1039, 0.8278, 0.9137], ["O", 0.666, 0.0499, 0.7392], ["O", 0.8136, 0.4828, 0.6615], ["O", 0.6488, 0.3207, 0.614], ["Zn", 0.6488, 0.4766, 0.6355], ["O", 0.5627, 0.2628, 0.8366], ["O", 0.0848, 0.3073, 0.8671], ["Zn", 0.6637, 0.6766, 0.9446], ["O", 0.2004, 0.5601, 0.8158], ["Zr", 0.0255, 0.4724, 0.7795], ["O", 0.1533, 0.7057, 0.7774], ["O", 0.3423, 0.6765, 0.6137], ["O", 0.7404, 0.6198, 0.7236], ["O", 0.6682, 0.1676, 0.6594], ["O", 0.1984, 0.1744, 0.6684], ["Zn", 0.6801, 0.3137, 0.802], ["O", 0.5042, 0.9831, 0.6161], ["O", 0.1488, 0.2055, 0.745], ["Zr", 0.5137, 0.1006, 0.7448], ["Zr", 0.9874, 0.1077, 0.7722], ["Zn", 0.9998, 0.9136, 0.8933], ["O", 0.995, 0.1672, 0.8111], ["O", 0.2115, 0.4753, 0.7652], ["O", 0.9874, 0.9996, 0.9607], ["O", 0.8253, 0.1637, 0.6147], ["O", 0.5764, 0.7426, 0.7314], ["Zn", 0.4006, 0.0768, 0.8389], ["O", 0.7869, 0.9878, 0.907], ["O", 0.8663, 0.5136, 0.7693], ["Zr", 0.9773, 0.6398, 0.6418], ["O", 0.3944, 0.3696, 0.7945], ["Zn", 0.821, 0.5802, 0.902], ["O", 0.8175, 0.9193, 0.7649], ["O", 0.2744, 0.1446, 0.8484], ["O", 0.8569, 0.0229, 0.657], ["Zr", 0.6743, 0.0046, 0.6437], ["O", 0.5368, 0.2382, 0.773], ["Zn", 0.683, 0.8032, 0.8905], ["Zn", 0.4404, 0.3421, 0.8314], ["Zn", 0.9987, 0.1639, 0.6297], ["O", 0.4631, 0.1452, 0.9079], ["Zn", 0.8559, 0.8515, 0.6337], ["O", 0.3309, 0.9896, 0.6554], ["O", 0.8675, 0.3573, 0.808], ["O", 0.678, 0.839, 0.6162], ["Zn", 0.485, 0.8523, 0.9479], ["Zr", 0.2951, 0.0032, 0.9291], ["O", 0.015, 0.0038, 0.6141], ["Zn", 0.3674, 0.2627, 0.6932], ["Zr", 0.8825, 0.1622, 0.8843], ["O", 0.9561, 0.5382, 0.9148], ["O", 0.167, 0.3202, 0.6167], ["O", 0.3666, 0.4259, 0.8565], ["O", 0.472, 0.7154, 0.7915], ["Zr", 0.2113, 0.2313, 0.8796], ["O", 0.9982, 0.2618, 0.7032], ["O", 0.9716, 0.4929, 0.6149], ["Zr", 0.8651, 0.533, 0.7306], ["Zn", 0.361, 0.982, 0.6927], ["Zn", 0.4507, 0.7463, 0.704], ["O", 0.0463, 0.7286, 0.7183], ["O", 0.7397, 0.1143, 0.8548], ["Zn", 0.1689, 0.0158, 0.641], ["Zn", 0.5021, 0.6761, 0.6301], ["Zn", 0.8111, 0.3255, 0.6326], ["O", 0.2892, 0.5558, 0.7024], ["O", 0.1587, 0.7987, 0.6147], ["Zn", 0.358, 0.5168, 0.7904], ["O", 0.0401, 0.4965, 0.7321], ["Zn", 0.622, 0.2689, 0.882], ["Zn", 0.0921, 0.0857, 0.8289], ["O", 0.3266, 0.6675, 0.9618], ["O", 0.9992, 0.2569, 0.9205], ["Zr", 0.3173, 0.8083, 0.6392], ["O", 0.3864, 0.9062, 0.8319], ["Zr", 0.8831, 0.3411, 0.9372], ["O", 0.8205, 0.6595, 0.6166], ["O", 0.6515, 0.8417, 0.9615], ["Zn", 0.816, 0.0082, 0.9459], ["O", 0.5259, 0.6494, 0.9143], ["O", 0.339, 0.8348, 0.7146], ["O", 0.3841, 0.3723, 0.7272], ["O", 0.1664, 0.0865, 0.9121], ["O", 0.9461, 0.9541, 0.7112], ["Zn", 0.7849, 0.8168, 0.7293], ["Zn", 0.165, 0.6427, 0.7033], ["Zn", 0.3995, 0.7365, 0.8927], ["O", 0.328, 0.1596, 0.6153], ["Zn", 0.0096, 0.1104, 0.6872], ["Zn", 0.6506, 0.3055, 0.6842], ["O", 0.3513, 0.847, 0.9185], ["Zn", 0.3237, 0.3159, 0.636], ["Zr", 0.3356, 0.5017, 0.9385], ["O", 0.031, 0.5083, 0.9623], ["O", 0.8225, 0.7551, 0.903], ["Zr", 0.323, 0.7685, 0.8005], ["Zn", 0.8386, 0.2214, 0.7261], ["Zr", 0.3126, 0.211, 0.7652], ["Zn", 0.2027, 0.8317, 0.7463], ["O", 0.1668, 0.8316, 0.9622], ["O", 0.3422, 0.1503, 0.9601], ["O", 0.3263, 0.3628, 0.9103], ["O", 0.1537, 0.0822, 0.79], ["O", 0.2992, 0.0357, 0.7475], ["Zn", 0.0033, 0.8387, 0.6958], ["O", 0.4395, 0.9185, 0.7702], ["Zn", 0.1107, 0.1799, 0.9406]]}, "definitions": "The barrier for holes is the channel's valence edge less the insulator's, and that for electrons is the insulator's conduction edge less the channel's. By our own rule, the glass's valence edge passes over one filled level for every 20 anions, which in oxides usually puts it 0.2 to 0.7 eV under the highest, and with nitrogen can put it further. Its conduction edge passes over up to as many empty levels that are spread over fewer than ten atoms.", "run_times": ["r²SCAN and HSE06 on the channel's crystal (4 atoms): 11 s on 16 vCPUs (Intel Xeon).", "melt, quench and vibrations of the glass with PET-MAD, 6 runs (122 atoms): 2,888 to 3,012 s each on 4 vCPUs (AMD EPYC).", "r²SCAN relaxation of the glass in the DFT code, 6 runs (122 atoms): 126 to 508 s each on 16 vCPUs (AMD EPYC).", "levels of the glass in the DFT code, once with HSE06 and twice with dielectric-dependent PBE0, 6 runs (122 atoms): 383 to 909 s each on 16 vCPUs (AMD EPYC, Intel Xeon).", "melt and quench of the insulator on the channel with PET-MAD, 10 runs (306 atoms): 651 to 2,883 s each on 16 vCPUs (AMD EPYC, Intel Xeon).", "r²SCAN relaxation of the stack in the DFT code, 10 runs (396 atoms): 434 to 730 s each on 16 vCPUs (AMD EPYC, Intel Xeon)."]}